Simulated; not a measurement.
{"formula": "PON", "space_group": "Cc", "property": "orbital make-up of the electronic states", "method": {"name": "r²SCAN, with Löwdin's projections of the states", "program": "our DFT code", "known_error": "In our tests on 61 crystals, our DFT code and VASP agreed within 0.05 eV on a centre and 1 point on a share nine times in ten, but another choice of orbitals often changes a share by 10 to 60% of itself, and typically moves a centre by 0.1 eV, or by 0.3 for an early metal's d and 0.7 for a metal's p."}, "notes": ["Our DFT code projects the states on free atoms' orbitals, made orthogonal by Löwdin's method, and our own script averages over energy, so counts and shares are approximate.", "A shell's centre is the mean energy of the middle 80% of its filled states, over all its element's atoms, and its marks are the means around their 10% and 90% points. Its count includes its share of the bonds, so a formally empty shell has one too.", "Energies are from the valence-band top, and states are counted down to −12 eV. A shell may have gaps between its marks, so its centre is a mean and needn't be a level. Weight in a distant band can pull a mark far out, and the centre too.", "The shares of the highest filled and the lowest empty state are means over any states that are degenerate with them. Those within 0.3 eV can differ, since a flatter band nearby can outweigh that state.", "The remaining notes are on the crystal's structure and ground state.", "The gap in r²SCAN is typically 20 to 30% too narrow, by our tests."], "caution": "Some of these results are doubtful; see the notes after them.", "values": {"filled_shells": {"P 3p": {"electrons_per_atom": 1.3, "centre_eV": -7.55, "lower_mark_eV": -10.8, "upper_mark_eV": -2.4}, "O 2p": {"electrons_per_atom": 4.7, "centre_eV": -5.62, "lower_mark_eV": -10.1, "upper_mark_eV": -2.9}, "N 2p": {"electrons_per_atom": 4.4, "centre_eV": -3.27, "lower_mark_eV": -8.6, "upper_mark_eV": -0.6}}, "shares_within_0.3_eV_of_the_valence_band_top_percent": {"N 2p": 87, "O 2p": 6, "P 3p": 3, "the rest": 4}, "shares_within_0.3_eV_of_the_conduction_band_bottom_percent": {"P 3p": 31, "N 2p": 5, "O 2p": 5, "the rest": 60}, "shares_of_the_highest_filled_state_percent": {"N 2p": 89, "O 2p": 5, "P 3p": 2, "the rest": 4}, "shares_of_the_lowest_empty_state_percent": {"P 3p": 13, "O 2p": 4, "N 2p": 3, "the rest": 80}}, "structure": {"cell": {"a": 13.278, "b": 4.577, "c": 8.501, "beta": 128.21}, "sites": [["P", "4a", 0, 0.0383, 0], ["P", "4a", 0.1534, 0.2452, 0.8915], ["P", "4a", 0.3338, 0.2584, 0.6111], ["O", "4a", 0.2167, 0.4373, 0.4308], ["O", "4a", 0.2819, 0.0626, 0.0658], ["O", "4a", 0.4344, 0.2528, 0.5719], ["N", "4a", 0.0579, 0.2682, 0.9378], ["N", "4a", 0.1079, 0.1516, 0.6826], ["N", "4a", 0.3826, 0.3541, 0.8199]], "relaxed_in": "r²SCAN", "starting_structure": "a calculated one from the Alexandria database"}, "ground_state": {"method": "r²SCAN", "program": "our DFT code", "energy_above_hull_meV_per_atom": 55, "magnetic_order": "none"}, "notes_on_the_results": {"notes": ["What a shell has below the lowest energy that is counted, as in the 2s bands of N, O and F, is left out, so its count can be short. That limit may run through a band here, so the marks and centres of P 3p and O 2p may depend on it.", "The rest of the states lies in shells that aren't named, such as most elements' outer s, or in no orbital, as between the atoms. At the conduction-band bottom it is so large that the named shells are a poor description.", "The remaining notes are on the crystal's structure and ground state.", "The crystal lies 55 meV per atom above another structure of this formula, one from the Materials Project in space group I2_12_12_1."]}, "run_times": {"this_property": ["Our DFT code, r²SCAN single point with density of states (18 atoms, 6×6×6 k-mesh, 14×14×14 k-mesh for the density of states): 73 s on 16 vCPUs (AMD EPYC)."]}}